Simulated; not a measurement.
{"formula": "Sc5AgAu4", "space_group": "P4/mmm", "property": "plasma frequency and Fermi velocity", "method": {"name": "r²SCAN", "program": "The DFT code and BoltzTraP2 26.3.1", "known_error": "In our tests on 28 metals, its plasma frequencies missed the measured ones by 13% in the median and were mostly too high, most of all in the magnets Fe and FeSn, at 1.7 and 2.6 times the measured."}, "notes": ["BoltzTraP2 interpolated the bands from 720 irreducible k-points. The sums over the Fermi surface are at 300 K, without spin–orbit coupling. The plasma frequency is Drude's, unscreened. All electrons are taken to have one mean free path λ, which isn't calculated. Correlations that make electrons heavier are left out."], "structure": {"cell": {"a": 3.391, "c": 16.943}, "sites": [["Sc", "1a", 0, 0, 0], ["Sc", "2g", 0, 0, 0.199], ["Sc", "2g", 0, 0, 0.3973], ["Ag", "1d", 0.5, 0.5, 0.5], ["Au", "2h", 0.5, 0.5, 0.1005], ["Au", "2h", 0.5, 0.5, 0.3]], "relaxed_in": "r²SCAN", "starting_structure": "a calculated one from the Alexandria database"}, "values": {"plasma_frequency_eV": 5.27, "rms_fermi_velocity_1e5_m_per_s": 5.88, "resistivity_times_mean_free_path_1e-16_ohm_m2": 10.7, "lowest_plasma_frequency_eV": 4.63, "highest_plasma_frequency_eV": 5.57, "resistivity_times_mean_free_path_along_best_axis_1e-16_ohm_m2": 9.68, "resistivity_times_mean_free_path_along_worst_axis_1e-16_ohm_m2": 13.6}, "ground_state": {"method": "r²SCAN", "program": "dft", "energy_above_hull_meV_per_atom": 11, "magnetic_order": "none"}, "notes_on_the_results": {"notes": ["The plasma frequency is 5.57 eV in the ab plane and 4.63 along c, with a root mean square of 5.27. On their own k-mesh, these sums have 0.60 states per eV and atom at the Fermi level.", "The resistivity times λ is 9.68 × 10⁻¹⁶ Ω m² in the ab plane and 13.6 along c, with a harmonic mean of 10.7."]}, "run_times": {"this_property": ["r²SCAN single point with band energies (10 atoms, 256 k-points, bands at 56 k-points): 21 s on 4 vCPUs (AMD EPYC).", "r²SCAN single point with band energies, 6 runs (10 atoms, 256 k-points): from 10 s (bands at 128 k-points) to 26 s (bands at 720 k-points) on 16 vCPUs (AMD EPYC), summing to 1.7 min.", "BoltzTraP2, band interpolation and Boltzmann transport, 4 runs (10 atoms, 9 bands): from 8 s (275 irreducible k-points) to 10 s (720 irreducible k-points) on 4 vCPUs (AMD EPYC), summing to 36 s.", "Together these used 30 vCPU-minutes."]}}